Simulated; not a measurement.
{"material": "amorphous SiO₂/largely crystalline HfO₂ with an oxide layer of 50% Sm and 50% Ti", "family": "dipole layers between amorphous silica and largely crystalline hafnia", "design": {"dopant": "Ti", "codopant": "Sm", "share": 50}, "added_cations_1e14_per_cm2": {"Sm": 3.63, "Ti": 3.63}, "method": "Learned potentials made this structure. NEP89 quenched the two films, and PET-MAD relaxed them, and then, with every mass set to 25 u, melted the middle of the stack at 5000 K, held it at 3200 K for 4.5 ps, cooled it to 1400 K in 9 ps and then to 100 K, and relaxed it. r²SCAN in our DFT code at 500 eV (PAW, Γ point, dipole correction) then relaxed it for up to 12 steps, towards 0.12 eV/Å. Atoms tagged 0 stayed where the potentials put them, and those tagged 2 moved as one body. The undoped stacks' and crystalline oxides' values were calculated beforehand in our DFT code, with the same PAW files. A threshold shift is the vacuum step of a blank, which is the same stack with a layer of HfO₂, less this stack's. The learned potential is poor for open 4f shells, so it melted Y in place of Sm, and only the DFT relaxation tells the two apart. There Sm is trivalent, with its 4f electrons held in the core, so their levels are left out of the gap.", "check_against_measurements": "This method missed its check: for six elements, differences between mean shifts were 0.32 V off, where 0.25 was allowed and predicting no change gives 0.44. That supports a large change's direction, and not its size. The other quantities are unchecked. No measured shift was compared for Sm. Measured with Ti alone, in other stacks: about +0.25 V for 1 nm of its oxide (Maeng et al., Applied Physics Letters 96, 082905, 2010).", "limits": "There is no silicon channel, gate metal or fixed charge, and the layer was put at the interface by hand. The potentials have no explicit long-range electrostatics. PET-MAD's energies favour large dipoles more than r²SCAN's do, so it probably exaggerates differences between layers. The slab's free faces can set its gap. The melt's height is fixed by an assumed volume for each oxide, which the added thickness mostly repeats.", "note": "This is one small glass. Its step scatters from glass to glass by 0.6 to 1.2 V, depending on the layer, so only the mean of many is a prediction. A state's shares are as our DFT code divides it among the atoms, and another division would give other shares.", "caution": "Some of these results are doubtful; see the notes after them.", "zero_of_the_shifts": "The blank only adds HfO₂ to HfO₂, which should shift nothing, yet its vacuum step lies 0.26 ± 0.05 V from that of the stack with no layer, for an unknown cause. So the zero of these shifts is unsure by about that much, and those from the blank were mostly more negative than the measured ones. This layer's mean shift is negative from the blank and positive from the stack with no layer, so the calculation doesn't show which way it moves a threshold.", "threshold_shift_of_all_cells_V": {"mean": -0.202, "standard_error": 0.065, "cells": 126, "mean_from_the_stack_with_no_layer": 0.062}, "left_out_of_the_mean_because": "the gap was under 0.2 eV", "r2SCAN": {"vacuum_step_hafnia_less_silica_eV": -2.705, "slab_gap_eV": 0.045, "highest_filled_state_shares": {"Si": 0.04, "O": 0.96, "Hf": 0.0, "Sm": 0.0, "Ti": 0.0}, "lowest_empty_state_shares": {"Si": 0.0, "O": 0.23, "Hf": 0.06, "Sm": 0.0, "Ti": 0.71}, "threshold_shift_V": 1.165, "largest_force_left_eV_per_angstrom": 0.102, "dopants": {"Sm": {"effective_coordination_number": 5.8, "oxygen_bond_angstrom": 2.373, "share_of_its_oxygens_on_Si": 0.59, "share_of_its_oxygens_on_Hf": 0.41}, "Ti": {"effective_coordination_number": 4.55, "oxygen_bond_angstrom": 1.883, "share_of_its_oxygens_on_Si": 0.29, "share_of_its_oxygens_on_Hf": 0.59}}, "Si_O_Si_bridges": 40, "oxygens_on_one_Si": 16, "O_O_bonds": 0}, "structure_from_the_learned_potentials": {"cell_angstrom": [10.5, 10.5, 29.0], "elements": "Si O Si O O O O Si Si Si O Si Si O O O O O Si O O O Si Si O O Si O O Si Si O Si O O O O O Si O O Si O O O O O Si Si O O O O Si Si O O O O O O Si Si O O O O Si O Si O O O Hf Hf O Hf Hf O Hf Hf O O O O O O O O O Hf Hf Hf O O O O O O O Hf Hf Hf Hf O O O O Hf O O O Hf O O Hf O O O O O Hf O O O O O Hf O O O O Hf O Hf Hf Hf Hf O O O O O Hf Sm Ti O O Sm O O Ti O Sm O Ti O Ti O O Sm O O O O O", "tags": "1111100100001101100111010101011000010011100001010010110000011100101110112221112112112111112221111212111212121111121222121121221211121111121112211111111111111111111111", "positions_angstrom": [[7.111, 6.735, 9.811], [7.049, 6.95, 15.534], [1.114, 3.685, 10.482], [3.416, 1.726, 12.491], [7.075, 0.7, 9.382], [4.228, 0.771, 5.948], [3.615, 0.023, 8.302], [10.145, 6.235, 10.034], [8.544, 1.323, 6.064], [1.654, 8.799, 6.568], [7.317, 7.693, 6.045], [6.32, 3.353, 6.1], [6.595, 8.422, 11.985], [6.047, 5.685, 10.47], [10.498, 6.438, 8.489], [6.595, 8.169, 10.357], [0.661, 7.044, 10.982], [3.289, 8.769, 6.399], [4.272, 9.977, 6.918], [7.547, 9.693, 12.292], [0.498, 0.216, 12.427], [1.584, 5.507, 13.839], [1.027, 1.058, 5.779], [6.244, 2.071, 9.104], [3.034, 5.487, 7.965], [6.967, 3.233, 10.06], [7.544, 6.204, 6.688], [5.098, 8.848, 12.466], [8.376, 9.32, 7.928], [3.36, 1.231, 14.106], [6.266, 4.259, 11.114], [3.107, 3.1, 7.074], [0.102, 6.146, 6.909], [7.594, 2.522, 5.515], [7.888, 10.376, 5.648], [6.044, 1.343, 12.213], [9.104, 5.886, 6.381], [1.35, 9.315, 8.11], [0.393, 0.694, 10.922], [9.639, 0.129, 10.013], [8.611, 6.562, 10.377], [2.081, 4.222, 7.609], [1.308, 1.248, 7.385], [0.946, 4.78, 6.602], [2.177, 1.953, 5.001], [0.215, 2.344, 10.96], [8.712, 1.345, 7.708], [7.173, 0.544, 13.097], [7.343, 9.203, 6.648], [6.665, 4.953, 6.107], [0.343, 4.127, 16.347], [1.139, 9.95, 5.521], [6.54, 0.213, 14.536], [4.738, 1.98, 11.542], [8.544, 0.18, 8.832], [5.803, 9.532, 7.04], [6.145, 2.661, 7.578], [0.892, 7.412, 6.26], [7.179, 6.339, 8.266], [7.165, 4.241, 12.437], [1.449, 3.503, 8.95], [10.324, 8.168, 15.207], [2.012, 0.276, 8.496], [4.918, 3.121, 5.263], [2.189, 4.121, 11.56], [10.025, 1.533, 5.419], [1.75, 0.563, 10.049], [3.95, 8.634, 13.569], [4.817, 1.812, 9.931], [3.613, 2.255, 5.774], [4.848, 3.646, 11.676], [8.52, 1.426, 13.273], [1.939, 9.775, 22.15], [8.945, 8.103, 23.28], [0.206, 5.667, 21.672], [8.956, 2.022, 19.061], [8.936, 2.81, 21.07], [5.727, 1.047, 16.112], [8.954, 4.677, 22.178], [0.234, 5.838, 17.781], [5.508, 7.802, 19.47], [7.195, 6.858, 23.408], [5.649, 4.924, 17.355], [7.271, 1.249, 20.885], [5.443, 1.711, 22.854], [8.974, 9.984, 18.448], [6.97, 9.215, 19.724], [3.669, 2.778, 17.448], [9.353, 5.41, 13.237], [5.435, 1.491, 19.161], [3.686, 0.376, 22.687], [7.187, 0.375, 22.699], [5.442, 8.112, 23.274], [3.817, 9.123, 19.479], [3.751, 3.756, 20.384], [8.93, 8.975, 15.485], [1.795, 1.945, 18.988], [3.697, 9.298, 23.99], [6.729, 10.01, 17.112], [8.945, 1.707, 22.87], [0.109, 0.502, 18.927], [8.892, 3.215, 17.054], [3.569, 0.674, 18.824], [3.705, 5.67, 21.67], [3.873, 6.292, 19.658], [1.944, 1.711, 22.852], [7.186, 6.599, 19.833], [1.934, 7.204, 21.474], [3.863, 4.719, 18.25], [3.549, 1.249, 20.866], [0.13, 9.152, 20.04], [1.793, 4.518, 18.23], [1.922, 2.786, 21.064], [5.456, 4.684, 22.167], [1.821, 10.03, 18.314], [0.184, 0.373, 22.697], [5.436, 7.204, 21.468], [3.695, 6.856, 23.411], [5.311, 5.227, 14.389], [0.191, 9.293, 23.999], [8.71, 7.462, 17.766], [7.339, 0.663, 18.819], [7.184, 9.296, 23.999], [1.652, 7.43, 17.864], [1.954, 4.681, 22.169], [0.196, 6.852, 23.417], [7.164, 3.749, 20.612], [7.21, 5.668, 21.67], [0.205, 3.766, 20.668], [4.097, 0.113, 16.924], [0.036, 3.098, 13.887], [5.444, 9.776, 22.138], [1.703, 2.776, 17.076], [0.171, 6.517, 19.741], [7.345, 5.624, 14.031], [8.769, 8.151, 19.643], [5.497, 2.697, 21.025], [1.941, 8.107, 23.279], [3.473, 5.944, 16.642], [10.426, 6.65, 15.824], [0.209, 1.246, 20.868], [8.948, 7.2, 21.472], [8.939, 9.771, 22.153], [1.827, 8.213, 19.636], [9.135, 3.336, 12.247], [5.216, 6.195, 16.148], [3.436, 10.12, 14.099], [7.18, 2.06, 17.077], [3.422, 4.295, 13.373], [10.266, 4.665, 10.545], [9.16, 4.676, 18.247], [10.398, 4.769, 14.584], [4.274, 7.893, 14.953], [2.919, 8.699, 16.55], [10.451, 7.966, 13.586], [1.162, 6.999, 12.718], [7.073, 7.115, 12.761], [7.564, 8.344, 16.646], [2.732, 7.87, 12.807], [5.573, 7.652, 17.466], [0.009, 0.764, 14.432], [2.047, 1.739, 14.94], [10.443, 1.622, 16.916], [1.0, 9.25, 15.54], [4.563, 2.108, 14.735], [8.438, 4.296, 15.347]]}, "structure_after_r2SCAN": {"cell_angstrom": [10.5, 10.5, 29.0], "elements": "Si O Si O O O O Si Si Si O Si Si O O O O O Si O O O Si Si O O Si O O Si Si O Si O O O O O Si O O Si O O O O O Si Si O O O O Si Si O O O O O O Si Si O O O O Si O Si O O O Hf Hf O Hf Hf O Hf Hf O O O O O O O O O Hf Hf Hf O O O O O O O Hf Hf Hf Hf O O O O Hf O O O Hf O O Hf O O O O O Hf O O O O O Hf O O O O Hf O Hf Hf Hf Hf O O O O O Hf Sm Ti O O Sm O O Ti O Sm O Ti O Ti O O Sm O O O O O", "tags": "1111100100001101100111010101011000010011100001010010110000011100101110112221112112112111112221111212111212121111121222121121221211121111121112211111111111111111111111", "positions_angstrom": [[7.015, 6.83, 9.768], [6.864, 7.238, 15.443], [0.986, 3.724, 10.416], [3.226, 1.757, 12.302], [7.112, 0.791, 9.433], [4.228, 0.771, 5.948], [3.615, 0.023, 8.302], [10.04, 6.306, 9.999], [8.544, 1.323, 6.064], [1.654, 8.799, 6.568], [7.317, 7.693, 6.045], [6.32, 3.353, 6.1], [6.376, 8.622, 11.834], [5.876, 5.835, 10.391], [10.498, 6.438, 8.489], [6.509, 8.305, 10.231], [0.528, 7.144, 10.954], [3.289, 8.769, 6.399], [4.272, 9.977, 6.918], [7.338, 9.862, 12.225], [0.434, 0.329, 12.404], [1.304, 5.732, 13.787], [1.027, 1.058, 5.779], [6.224, 2.121, 9.104], [3.034, 5.487, 7.965], [6.848, 3.353, 10.08], [7.544, 6.204, 6.688], [4.864, 9.111, 12.25], [8.376, 9.32, 7.928], [3.129, 1.418, 13.929], [6.02, 4.405, 11.038], [3.107, 3.1, 7.074], [0.102, 6.146, 6.909], [7.594, 2.522, 5.515], [7.888, 10.376, 5.648], [5.874, 1.544, 12.154], [9.104, 5.886, 6.381], [1.35, 9.315, 8.11], [0.353, 0.758, 10.883], [9.632, 0.093, 10.005], [8.507, 6.641, 10.376], [2.081, 4.222, 7.609], [1.308, 1.248, 7.385], [0.946, 4.78, 6.602], [2.177, 1.953, 5.001], [0.074, 2.389, 10.876], [8.712, 1.345, 7.708], [6.943, 0.696, 13.042], [7.343, 9.203, 6.648], [6.665, 4.953, 6.107], [0.058, 4.442, 16.257], [1.139, 9.95, 5.521], [6.255, 0.387, 14.466], [4.561, 2.09, 11.417], [8.544, 0.18, 8.832], [5.803, 9.532, 7.04], [6.145, 2.661, 7.578], [0.892, 7.412, 6.26], [7.179, 6.339, 8.266], [6.843, 4.442, 12.416], [1.379, 3.477, 8.918], [10.049, 8.437, 15.098], [2.012, 0.276, 8.496], [4.918, 3.121, 5.263], [1.978, 4.176, 11.563], [10.025, 1.533, 5.419], [1.726, 0.611, 10.04], [3.798, 8.873, 13.429], [4.76, 1.858, 9.834], [3.613, 2.255, 5.774], [4.602, 3.757, 11.53], [8.285, 1.571, 13.243], [1.661, 10.175, 22.038], [8.667, 8.504, 23.168], [-0.072, 6.067, 21.559], [8.672, 2.426, 18.958], [8.657, 3.211, 20.958], [5.482, 1.386, 15.977], [8.676, 5.078, 22.065], [-0.071, 6.188, 17.666], [5.268, 8.145, 19.34], [6.918, 7.259, 23.296], [5.402, 5.365, 17.336], [6.984, 1.648, 20.773], [5.165, 2.112, 22.742], [8.694, 10.403, 18.4], [6.666, 9.609, 19.622], [3.406, 3.377, 17.079], [9.067, 5.609, 13.105], [5.135, 1.923, 19.044], [3.408, 0.776, 22.575], [6.909, 0.776, 22.586], [5.164, 8.512, 23.161], [3.566, 9.469, 19.391], [3.472, 4.163, 20.268], [8.706, 9.341, 15.358], [1.624, 2.314, 18.864], [3.419, 9.698, 23.878], [6.48, 10.407, 17.023], [8.668, 2.108, 22.758], [-0.144, 0.883, 18.816], [8.645, 3.554, 16.979], [3.325, 0.926, 18.784], [3.428, 6.071, 21.558], [3.581, 6.713, 19.558], [1.666, 2.112, 22.74], [6.918, 6.978, 19.717], [1.656, 7.605, 21.361], [3.574, 5.167, 18.1], [3.292, 1.645, 20.772], [-0.154, 9.527, 19.946], [1.505, 4.9, 18.124], [1.654, 3.182, 20.941], [5.178, 5.084, 22.055], [1.558, 10.367, 18.267], [-0.094, 0.774, 22.585], [5.158, 7.604, 21.355], [3.417, 7.257, 23.298], [5.111, 5.467, 14.412], [-0.087, 9.694, 23.886], [8.441, 7.894, 17.667], [7.049, 1.071, 18.704], [6.907, 9.697, 23.886], [1.334, 7.775, 17.749], [1.677, 5.082, 22.056], [-0.082, 7.253, 23.305], [6.886, 4.148, 20.514], [6.932, 6.068, 21.558], [-0.068, 4.158, 20.562], [3.844, 0.54, 16.863], [-0.255, 3.32, 13.804], [5.166, 10.177, 22.026], [1.469, 3.156, 16.977], [-0.108, 6.893, 19.638], [7.103, 5.86, 13.935], [8.488, 8.572, 19.535], [5.214, 3.093, 20.908], [1.663, 8.507, 23.166], [3.262, 6.472, 16.573], [10.088, 6.943, 15.744], [-0.047, 1.645, 20.748], [8.67, 7.601, 21.36], [8.661, 10.171, 22.04], [1.52, 8.56, 19.506], [8.842, 3.476, 12.047], [5.048, 6.563, 16.026], [3.246, 10.313, 14.073], [6.915, 2.42, 16.952], [3.189, 4.408, 13.395], [10.153, 4.731, 10.467], [8.854, 5.051, 18.135], [10.1, 4.974, 14.449], [4.243, 8.151, 14.787], [2.773, 8.953, 16.408], [10.172, 8.186, 13.487], [0.954, 7.234, 12.686], [6.76, 7.319, 12.662], [7.284, 8.716, 16.514], [2.534, 8.088, 12.795], [5.374, 8.097, 17.33], [-0.257, 0.939, 14.391], [1.85, 2.037, 14.729], [10.225, 1.934, 16.872], [0.771, 9.459, 15.44], [4.336, 2.344, 14.514], [8.172, 4.566, 15.262]]}, "notes_on_the_results": {"known_limit": "Where our DFT code holds a lanthanide's 4f shell in the core, it uses pslibrary's PAW files with an added f projector. That projector was set by agreement with VASP, so a repeat in VASP isn't wholly independent. "}, "run_times": ["melt and quench of 2 cells with the learned potential PET-MAD, 64 runs (166 atoms): 2,433 to 7,972 s each on 4 vCPUs (AMD EPYC, Intel Xeon).", "r²SCAN relaxation in our DFT code, 128 runs (166 atoms): 126 to 1,040 s each on 16 vCPUs (AMD EPYC, Intel Xeon).", "HSE06 single point in our DFT code, 4 runs (166 atoms): 474 to 921 s each on 16 vCPUs (AMD EPYC)."]}